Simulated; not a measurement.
{"formula": "LaP5O14", "space_group": "P2_1/c", "property": "refractive index and optical absorption", "method": {"name": "r²SCAN by independent particles, moved to HSE06's gap, without excitons, local fields, phonons or spin–orbit coupling", "program": "dft", "known_error": "In our tests on 54 crystals with direct gaps over 1.2 eV, it missed the refractive index measured below the gap by 3% on average, while Abbe numbers were about a quarter too high, and absorption near the edge was often only half the measured."}, "notes": ["r²SCAN misplaces the f levels of La, so the transitions from or to them are unreliable.", "The onsets share the error of HSE06's gap. In our tests on 19 crystals other than halides to which it gave over 6 eV, HSE06 missed the measured gap, mostly an edge of absorption, by 0.65 eV on average, and was usually too narrow.", "The remaining notes are on the crystal's structure and ground state.", "The gap in r²SCAN is typically 20 to 30% too narrow, by our tests."], "caution": "Some of these results are doubtful; see the notes after them.", "structure": {"cell": {"a": 8.828, "b": 9.157, "c": 13.162, "beta": 90.67}, "sites": [["La", "4e", 0.2233, 0.1896, 0.0016], ["P", "4e", 0.0102, 0.5081, 0.7071], ["P", "4e", 0.1874, 0.7485, 0.4996], ["P", "4e", 0.2528, 0.5481, 0.1639], ["P", "4e", 0.2767, 0.5521, 0.8376], ["P", "4e", 0.4919, 0.0025, 0.8226], ["O", "4e", 0.0351, 0.6844, 0.992], ["O", "4e", 0.0824, 0.1187, 0.8466], ["O", "4e", 0.0866, 0.1125, 0.1539], ["O", "4e", 0.0882, 0.5665, 0.2043], ["O", "4e", 0.1328, 0.5989, 0.7741], ["O", "4e", 0.211, 0.589, 0.498], ["O", "4e", 0.27, 0.0935, 0.3831], ["O", "4e", 0.2747, 0.6915, 0.1007], ["O", "4e", 0.2824, 0.0877, 0.6087], ["O", "4e", 0.2971, 0.682, 0.9139], ["O", "4e", 0.3605, 0.5793, 0.2563], ["O", "4e", 0.4144, 0.582, 0.767], ["O", "4e", 0.4171, 0.1143, 0.1295], ["O", "4e", 0.4236, 0.1207, 0.883]], "relaxed_in": "r²SCAN", "starting_structure": "a calculated one from the Materials Project"}, "values": {"refractive_index_at_long_wavelengths": 1.59, "electronic_permittivity": 2.54, "refractive_index_at_589_nm": 1.6, "refractive_index_at_589_nm_by_polarisation": {"at 36° from c": 1.6, "at 36° from a": 1.6, "along b": 1.62}, "birefringence_at_long_wavelengths": 0.021, "birefringence_at_589_nm": 0.022, "abbe_number": 81, "onset_of_direct_absorption_at_1_per_μm_eV": 7.61, "onset_above_band_gap_eV": 0.04, "onset_of_direct_absorption_at_10_per_μm_eV": 7.92, "direct_absorption_at_589_nm_per_μm": 0, "efficiency_of_an_ideal_solar_cell_0.5_μm_thick_by_direct_absorption_percent": 0.0}, "ground_state": {"method": "r²SCAN", "program": "dft", "energy_above_hull_meV_per_atom": 0, "magnetic_order": "none"}, "notes_on_the_results": {"notes": ["Every transition is moved up by 1.52 eV, which makes the least direct gap 7.57 eV, as in HSE06. That is also its band gap.", "The transition across r²SCAN's least direct gap, at Γ, is weak: its Kane energy 2|p|²/m is 0.08 eV, as a mean over polarisations. That is summed over the 12 transitions within about 0.03 eV of the lowest. The first transition at that point whose mean Kane energy is 1 eV or more lies 1.23 eV higher.", "Some polarisation reaches 1 per μm at 7.60 eV, and at 7.69 eV all of them do, a spread of 0.10 eV. The first polarisation lies at 14° from a and the last along c, 76° apart.", "Up to 15 eV, the mean ε₂, smoothed, has peaks of 0.43 at 8.0 eV and 3.5 at 11.4 eV.", "Spin–orbit coupling, which is left out, narrows the band gap by 0.09 eV, and may move the onsets by as much."]}, "run_times": {"this_property": ["HSE06 single point with band energies (80 atoms, 6 k-points, bands at 6 k-points): 87 s on 32 vCPUs (AMD EPYC).", "r²SCAN single point with independent-particle optics, 2 runs (80 atoms, 24 k-points): 67 s (1 k-point for the optics, 207 empty bands) and 32 min (294 empty bands) on 16 vCPUs (AMD EPYC).", "Together these used 9.5 vCPU-hours."]}}